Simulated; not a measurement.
{"formula": "Y2Ni3IrSi4", "space_group": "P-4m2", "property": "orbital make-up of the electronic states", "method": {"name": "r²SCAN, with Löwdin's projections of the states", "program": "our DFT code", "known_error": "In our tests on 61 crystals, our DFT code and VASP agreed within 0.05 eV on a centre and 1 point on a share nine times in ten, but another choice of orbitals often changes a share by 10 to 60% of itself, and typically moves a centre by 0.1 eV, or by 0.3 for an early metal's d and 0.7 for a metal's p."}, "notes": ["Our DFT code projects the states on free atoms' orbitals, made orthogonal by Löwdin's method, and our own script averages over energy, so counts and shares are approximate.", "A shell's centre is the mean energy of the middle 80% of its filled states, over all its element's atoms, and its marks are the means around their 10% and 90% points. Its count includes its share of the bonds, so a formally empty shell has one too.", "Energies are from the Fermi level, and states are counted down to −12 eV, or −17 for Y 4d and Si 3p. A shell may have gaps between its marks, so its centre is a mean and needn't be a level. Weight in a distant band can pull a mark far out, and the centre too.", "Densities of states are of both spins, and are converged to about 5%, except beside narrow peaks and in dips. Those at the Fermi level are averaged over about 0.1 eV, so beside a steep edge they take in its tail.", "The rest of the states lies in shells that aren't named, such as most elements' outer s, or in no orbital, as between the atoms. Most metals' empty p shells aren't projected on, so their neighbours' counts and shares take in part of that weight.", "The d shell of Y is wide enough to take in part of the neighbours' states, so its weight in the filled states and at the Fermi level can be too high.", "These states are calculated without spin–orbit coupling, which would split Ir 5d."], "structure": {"cell": {"a": 3.931, "c": 9.707}, "sites": [["Y", "2g", 0, 0.5, 0.259], ["Ni", "1a", 0, 0, 0], ["Ni", "2g", 0, 0.5, 0.6237], ["Ir", "1b", 0.5, 0.5, 0], ["Si", "1c", 0.5, 0.5, 0.5], ["Si", "1d", 0, 0, 0.5], ["Si", "2g", 0, 0.5, 0.8611]], "relaxed_in": "r²SCAN", "starting_structure": "a calculated one from the Alexandria database"}, "values": {"filled_shells": {"Y 4d": {"electrons_per_atom": 2.3, "centre_eV": -3.04, "lower_mark_eV": -8.2, "upper_mark_eV": -0.5}, "Ni 3d": {"electrons_per_atom": 8.9, "centre_eV": -2.6, "lower_mark_eV": -4.2, "upper_mark_eV": -1.4}, "Ir 5d": {"electrons_per_atom": 8.1, "centre_eV": -3.74, "lower_mark_eV": -6.1, "upper_mark_eV": -1.5}, "Si 3p": {"electrons_per_atom": 3.0, "centre_eV": -3.97, "lower_mark_eV": -7.1, "upper_mark_eV": -1.0}}, "states_at_the_fermi_level_per_eV_per_atom": 0.43, "mean_states_per_eV_per_atom_in_ranges_from_the_fermi_level": {"−1.5 to 0 eV": 0.52, "−0.3 to 0 eV": 0.38, "0 to 0.3 eV": 0.46, "0 to 1.5 eV": 0.39}, "shares_at_the_fermi_level_percent": {"Ni 3d": 28, "Y 4d": 26, "Si 3p": 24, "Ir 5d": 13, "the rest": 10}, "states_at_the_fermi_level_per_eV_per_atom_of_its_element": {"Y 4d": 0.56, "Ni 3d": 0.4, "Ir 5d": 0.58, "Si 3p": 0.26}}, "ground_state": {"method": "r²SCAN", "program": "our DFT code", "energy_above_hull_meV_per_atom": 0, "magnetic_order": "none"}, "notes_on_the_results": {"notes": ["Within 1.5 eV of the Fermi level the density of states, per eV and atom and averaged over about 0.1 eV, is highest (0.76) at −1.10 eV. Within 1.5 eV of the Fermi level it is lowest (0.28) at +0.65 eV."]}, "run_times": {"this_property": ["Our DFT code, r²SCAN single point with density of states (10 atoms, 324 k-points, 2,023-point k-mesh for the density of states): 25 s on 16 vCPUs (AMD EPYC)."]}}